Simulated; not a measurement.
{"formula": "CaNi4As2", "space_group": "R-3m", "property": "Bader charges", "method": {"name": "r²SCAN, with Bader's analysis of the density", "program": "our DFT code", "known_error": "In our tests on over 100 crystals, our DFT code's and VASP's mean charges of an element differed by 0.01 e in the median, and by about 0.3 e at most, in perchlorates, where our DFT code's match a calculation with all the electrons."}, "notes": ["Sites are numbered by element in the order of the structure's list, and are given only where an element's atoms differ by 0.05 e or more.", "A Bader charge is not an oxidation state: in a salt it's usually smaller, and in an alloy it also counts how the atoms share the space.", "Our own script averages the atoms' charges, and gives any maximum of the density on a bond between two like atoms of a non-metal or metalloid to those atoms.", "Electrons between the atoms, as in an electride, count as an atom's unless the density has a maximum there."], "structure": {"cell": {"a": 3.962, "c": 22.615}, "sites": [["Ca", "3a", 0, 0, 0], ["Ni", "6c", 0, 0, 0.1447], ["Ni", "6c", 0, 0, 0.4435], ["As", "6c", 0, 0, 0.2483]], "relaxed_in": "r²SCAN", "starting_structure": "a calculated one from the Alexandria database"}, "values": {"mean_charges_e": {"Ca": 1.4, "Ni": 0.0, "As": -0.7}, "charges_of_unlike_sites_e": {"Ni1": 0.06, "Ni2": -0.06}, "mean_basin_volumes_Å3": {"Ca": 13.5, "Ni": 11.7, "As": 21.1}}, "ground_state": {"method": "r²SCAN", "program": "our DFT code", "energy_above_hull_meV_per_atom": 38, "magnetic_order": "none"}, "notes_on_the_results": {"notes": ["The remaining notes are on the crystal's structure and ground state.", "Another structure of this formula, one from OQMD in space group P4_2/mnm, lies 22 meV per atom below the crystal."]}, "run_times": {"this_property": ["Our DFT code, r²SCAN single point with Bader charges (7 atoms, 1,323 k-points): 42 s on 4 vCPUs (Intel Xeon)."]}}